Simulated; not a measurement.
{"formula": "BaIn2TiF8", "space_group": "P2/m", "property": "electric field gradients and quadrupole couplings", "method": {"name": "r²SCAN+U (U = 1.4 eV on Ti)", "program": "dft", "known_error": "In our tests on 74 crystals, none a known magnet or with a U, 83 quadrupole couplings lay typically 10% from the measured ones, but small ones can be far off, and in four salts with nearly degenerate d orbitals Fe's Mössbauer splittings were mostly 1.6 to 3 times too large."}, "notes": ["The gradients are for atoms at rest. Vzz is the tensor's principal value of largest size. A coupling is the size of eQVzz/h, for the isotope's tabulated quadrupole moment Q (Stone, IAEA, INDC(NDS)-0833, 2021). A site's number counts its element's sites in the structure's order.", "Spin–orbit coupling is left out, which can move the gradients at and beside In. In our tests it moved some heavy elements' by next to nothing, and Bi's in Bi₂Se₃ by over half.", "The remaining notes are on the crystal's structure and ground state.", "In our tests on five chlorides and bromides, the gap in r²SCAN with a U was up to 1.5 eV too narrow. We have tested no fluoride, whose gap may be several eV too narrow."], "values": {"sites": {"Ba": {"Vzz_1e21_V_per_m2": 9.82, "asymmetry": 0.07, "isotope": "137Ba", "quadrupole_coupling_size_MHz": 56.1, "highest_NQR_line_MHz": 28.1}, "In": {"Vzz_1e21_V_per_m2": 7.5, "asymmetry": 0.43, "Vzz_axis": "at 85° to its shortest bond (to F)", "isotope": "115In", "quadrupole_coupling_size_MHz": 140, "highest_NQR_line_MHz": 23.0}, "Ti": {"Vzz_1e21_V_per_m2": -5.21, "asymmetry": 0.8, "isotope": "49Ti", "quadrupole_coupling_size_MHz": 31.1, "highest_NQR_line_MHz": 6.22}, "F1": {"Vzz_1e21_V_per_m2": -0.34, "asymmetry": 0.19}, "F2": {"Vzz_1e21_V_per_m2": 4.22, "asymmetry": 0.31}, "F3": {"Vzz_1e21_V_per_m2": 5.32, "asymmetry": 0.48}}}, "structure": {"cell": {"a": 4.598, "b": 7.566, "c": 6.349, "beta": 92.94}, "sites": [["Ba", "1a", 0, 0, 0], ["In", "2l", 0.5, 0.2592, 0.5], ["Ti", "1b", 0, 0.5, 0], ["F", "2m", 0.4822, 0, 0.2495], ["F", "2n", 0.3399, 0.5, 0.166], ["F", "4o", 0.1266, 0.3139, 0.8244]], "relaxed_in": "r²SCAN+U (U = 1.4 eV on Ti)", "starting_structure": "a calculated one from the Alexandria database"}, "ground_state": {"method": "r²SCAN+U", "program": "dft", "energy_above_hull_meV_per_atom": 127, "magnetic_order": "none"}, "notes_on_the_results": {"notes": ["By Löwdin's projections, In's p orbital along the axis of Vzz holds 0.13 electrons, and the two across it 0.23 each on average. These counts move charge from anions to cations, so they compare only between sites with like neighbours, and to about 0.03 electron. In our tests an imbalance of under 0.2 electron followed the gradient poorly."]}, "run_times": {"this_property": ["r²SCAN+U single point with electric field gradients (12 atoms, 180 k-points): 20 s on 4 vCPUs (Intel Xeon).", "r²SCAN+U single point (12 atoms, 180 k-points): 34 s on 4 vCPUs (Intel Xeon).", "Together these used 3.6 vCPU-minutes."]}}